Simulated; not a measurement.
{"formula": "CsNaMg2P2", "space_group": "P4mm", "property": "spin–orbit splittings at the band edges", "method": {"name": "r²SCAN with spin–orbit coupling", "program": "dft", "known_error": "In our tests on 11 semiconductors with no atom heavier than tellurium, r²SCAN's split-off energies were typically 5% under the measured ones (in Carrier and Wei, arXiv:cond-mat/0403409), while its gaps are usually too narrow, and its spin splittings have had only one test against measurement (Sakano et al., arXiv:1205.3005)."}, "notes": ["The bands, and so the gap, were made self-consistent with spin–orbit coupling, with no atom moved.", "The remaining notes are on the crystal's structure and ground state.", "The gap in r²SCAN+rVV10 is typically 20 to 30% too narrow, by our tests."], "structure": {"cell": {"a": 4.361, "c": 8.429}, "sites": [["Cs", "1a", 0, 0, 0], ["Na", "1b", 0.5, 0.5, 0.3439], ["Mg", "2c", 0.5, 0, 0.618], ["P", "1a", 0, 0, 0.4385], ["P", "1b", 0.5, 0.5, 0.7788]], "relaxed_in": "r²SCAN+rVV10", "starting_structure": "a calculated one from the Open Quantum Materials Database"}, "values": {"r²SCAN_gap_without_the_coupling_eV": 1.6, "r²SCAN_gap_with_the_coupling_eV": 1.57, "valence_top_at": "Z", "conduction_bottom_at": "Γ", "valence_spin_splitting_meV": 0, "valence_spin_splitting_coefficient_α_eV_Å": "under 0.05", "conduction_spin_splitting_meV": 0, "conduction_spin_splitting_coefficient_α_eV_Å": 0.08}, "ground_state": {"method": "r²SCAN+rVV10", "program": "dft", "energy_above_hull_meV_per_atom": 46, "magnetic_order": "none"}, "notes_on_the_results": {"notes": ["Without the coupling, neither edge is a threefold level that lies clear of the other bands, so no split-off energy is given.", "Spins at the valence edge: the band's two branches lie within 1 meV of each other. Near Z they have no splitting that is linear in k, or one with a coefficient under 0.05 eV Å.", "Spins at the conduction edge: the band's two branches lie within 1 meV of each other. Near Γ they part by 2αk, with a linear coefficient α of 0.08 eV Å across [0 0 1] and next to nothing along it. The spins circle round the point at right angles to k, in Rashba's pattern. Their component along any one axis makes up at most 50% of their squared length, with each direction of k weighted by its splitting squared. Rashba's pattern makes up 100% of the spins' squared length, with the same weights."]}, "run_times": {"this_property": ["r²SCAN single point, 2 runs (6 atoms): 8 s (64 k-points) and 10 s (216 k-points) on 4 vCPUs (Intel Xeon).", "r²SCAN single point with band energies, 2 runs (6 atoms, 64 k-points): 7 s (bands at 12 k-points) and 21 s (bands at 64 k-points) on 4 vCPUs (Intel Xeon).", "r²SCAN+SOC single point with band energies (6 atoms, 64 k-points, with a search for the band edges over many further k-points): 16 s on 16 vCPUs (Intel Xeon).", "Together these used 7.3 vCPU-minutes."]}}